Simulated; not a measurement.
{"formula": "VO2", "space_group": "C2/m", "property": "magnetocrystalline anisotropy and orbital moments", "method": {"name": "r²SCAN with spin–orbit coupling, by second variation with a local stand-in for r²SCAN's exchange–correlation kernel in the spins' response", "program": "dft", "known_error": "On 20 ferromagnetic metals in our tests, given their measured structures and orders, it had the measured easy direction for 15 and the anisotropy constant within a factor of two for 10, but another order can reverse its sign."}, "notes": ["The finest k-mesh has 2,304 points, with 84 empty bands and a smearing of 0.1 eV.", "An element's sites are numbered as they come in the structure.", "The remaining notes are on the crystal's structure and ground state.", "r²SCAN+U can choose the wrong magnetic order, or give one to a crystal that really has none.", "A U can give moments to a compound with one d electron that really has none, as it does the metal SrVO₃, and VO₂, whose ions really pair."], "caution": "The crystal's structure or ground state is in some doubt; see the notes after the results.", "values": {"anisotropy_constant_MJ_per_m3": null}, "structure": {"cell": {"a": 12.033, "b": 3.653, "c": 6.479, "beta": 106.49}, "sites": [["V", "4i", 0.1015, 0, 0.1849], ["V", "4i", 0.1923, 0, 0.767], ["O", "4i", 0.0607, 0, 0.8727], ["O", "4i", 0.1335, 0, 0.5068], ["O", "4i", 0.2695, 0, 0.1585], ["O", "4i", 0.3621, 0, 0.7889]], "relaxed_in": "r²SCAN+U (U = 1 eV on V)", "starting_structure": "a measured one from the Crystallography Open Database"}, "ground_state": {"method": "r²SCAN+U", "program": "dft", "energy_above_hull_meV_per_atom": 0, "magnetic_order": "ferromagnetic"}, "notes_on_the_results": {"notes": ["None of the figures below is given as a value, since it is an oxide or a halide that comes out as a metal, which is often false and then spoils the anisotropy.", "Spin–orbit coupling is added to the collinear state by second variation. In r²SCAN the spin moments within atomic spheres are V1 1.05, V2 0.56, O1 −0.06, O2 −0.10, O4 −0.07 μB. This calculation leaves out the U, so its moments and gap differ from the ground state's. The net spin moment gives μ₀M = 0.34 T.", "The easiest direction comes out as [0.52 0 1]. Spins along b cost 0.0251 meV per magnetic atom more, and along [−0.58 0 1], the hardest, 0.0319. The barrier between the first two is K = 0.118 MJ/m³, to within about 0.002 from the k-points and their smearing.", "Orbital moments within atomic spheres, in second variation, with the spins along [0.52 0 1] and then along b, and positive where parallel to the atom's spin: V1 −0.024 and −0.026; V2 −0.019 and −0.012 μB.", "The remaining notes are on the crystal's structure and ground state.", "The crystal comes out as a metal with its U, which suits insulators: a U favours moments, and an order of charges or orbitals that would open a gap can be missed."]}, "run_times": {"this_property": ["r²SCAN single point with force-theorem magnetic anisotropy, 2 runs (12 atoms, 288 k-points, spin-polarised): 20 s and 83 s (2,304-point k-mesh for the non-self-consistent bands) on 16 vCPUs (AMD EPYC).", "pymatgen, Ewald sums of magnetic dipoles: 1 s on 4 vCPUs (Intel Xeon).", "Together these used 28 vCPU-minutes."]}}